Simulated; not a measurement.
{"material": "amorphous Ge₂₀Se₅₀Te₃₀", "nominal_atomic_percent": {"Ge": 20.0, "Se": 50.0, "Te": 30.0}, "how_its_cells_were_made": "A learned potential (a NEP) cooled 6 melts of about 100 atoms (starting temperature 1200 K) at 0.7 K/ps, under 0.3 GPa, and another, PET-MAD, annealed them. VASP, in r²SCAN+rVV10 without spin, then relaxed each glass's atoms and volume at 0 K. The melts were cooled under a load, which was chosen to bring six trial glasses near their measured densities. So fast a quench leaves more disorder than a real glass has, and the composition may really crystallise or unmix.", "cell": "Number 1 of 6. One cell's values scatter about the glass's.", "atoms_in_the_cell": {"Ge": 20, "Se": 50, "Te": 30}, "structure": {"method": "A learned potential's quench, last relaxed in r²SCAN+rVV10 by our DFT code.", "cubic_cell_side_angstrom": 14.887, "positions_angstrom": {"Ge": [[3.65, 5.94, 0.17], [9.01, 8.52, 7.04], [10.9, 4.83, 11.84], [6.93, 7.46, 0.92], [2.75, 12.5, 5.41], [13.65, 4.61, 14.19], [1.54, 3.45, 1.71], [5.21, 8.83, 12.94], [9.93, 8.84, 1.89], [12.03, 7.64, 14.07], [0.31, 10.61, 5.61], [6.52, 9.32, 9.52], [13.33, 10.73, 8.86], [5.6, 7.88, 6.43], [9.46, 13.73, 1.11], [9.53, 11.58, 8.9], [6.87, 0.85, 2.02], [0.45, 12.13, 11.42], [5.23, 14.31, 5.02], [7.4, 1.22, 7.4]], "Se": [[8.68, 2.09, 2.92], [0.53, 8.59, 4.35], [2.1, 10.93, 7.09], [4.03, 7.17, 4.76], [7.44, 13.48, 2.33], [7.62, 0.71, 9.74], [6.18, 9.23, 2.28], [10.71, 9.51, 14.63], [1.27, 2.19, 3.7], [11.9, 5.68, 0.52], [0.82, 12.31, 4.0], [4.88, 1.09, 3.31], [8.29, 7.78, 9.16], [9.16, 13.0, 13.76], [3.49, 2.58, 0.65], [1.88, 5.8, 1.82], [11.25, 10.28, 9.91], [5.74, 5.45, 1.21], [8.23, 10.45, 2.28], [11.15, 7.5, 7.0], [13.01, 10.58, 6.5], [14.28, 8.34, 14.31], [7.27, 14.07, 6.18], [2.19, 13.63, 11.95], [10.25, 13.83, 8.55], [14.41, 2.78, 0.59], [6.55, 1.17, 14.57], [4.76, 11.14, 12.59], [11.84, 8.97, 3.26], [11.43, 7.15, 11.84], [8.9, 4.34, 13.03], [9.43, 2.24, 6.67], [12.63, 3.32, 12.48], [8.98, 6.68, 1.82], [11.04, 12.19, 2.08], [3.26, 14.64, 6.31], [14.37, 12.79, 9.33], [5.36, 5.99, 7.81], [3.42, 8.21, 14.38], [5.42, 9.98, 7.5], [4.75, 12.11, 4.19], [10.19, 1.12, 1.27], [7.7, 7.64, 5.28], [1.63, 10.08, 11.07], [7.38, 8.22, 13.6], [4.86, 8.08, 10.73], [0.24, 1.28, 9.83], [9.06, 10.86, 6.68], [13.61, 12.05, 13.08], [5.37, 12.07, 14.73]], "Te": [[14.55, 5.31, 5.15], [14.39, 14.66, 6.11], [11.51, 14.34, 10.75], [0.77, 0.47, 13.16], [0.23, 11.66, 0.16], [11.52, 6.8, 4.59], [12.54, 3.47, 5.22], [6.54, 3.73, 4.68], [4.51, 14.43, 14.64], [10.85, 13.13, 4.41], [9.71, 0.33, 12.57], [13.77, 2.07, 7.62], [12.65, 0.28, 4.07], [14.43, 8.82, 10.34], [10.84, 4.34, 9.31], [2.04, 3.82, 5.55], [5.29, 2.64, 6.91], [7.48, 11.47, 10.59], [2.59, 2.16, 9.66], [2.89, 9.06, 3.52], [8.61, 4.66, 6.21], [3.35, 3.94, 13.38], [6.03, 2.31, 10.9], [13.62, 4.81, 9.51], [0.35, 6.36, 13.08], [2.35, 4.86, 10.21], [1.07, 14.27, 0.79], [2.71, 6.22, 7.8], [7.34, 4.69, 11.03], [14.42, 6.76, 7.72]]}}, "density": {"method": "The volume that VASP's r²SCAN+rVV10 gave after the learned potential's quench.", "known_error": "It was about 4% under the measured density in 32 chalcogenide glasses and films.", "g_per_cm3": 4.64}, "thermal_conductivity": {"method": "Calculated by the harmonic theory of Allen and Feldman, in r²SCAN+rVV10 without spin, by our plane-wave PAW DFT code. That relaxed the cell's atoms again at its volume, to 0.003 eV/Å, and found its force constants by perturbation theory, at 300 eV and Γ. They were interpolated to 4×4×4 wavevectors, with the long-ranged forces of the Born charges. A mode's diffusivity sums its couplings to the others by the heat flux, and we gave that sum's delta function a Gaussian's standard deviation of 0.33 meV, which is four spacings of the lower half of the modes. The modes have Bose–Einstein statistics, and the structure is frozen at every temperature. Anharmonicity, the long free paths of sound waves, any electrons' heat and a film's interfaces are left out.", "known_error": "It usually reads low, and it failed its check on changes. For about 35 chalcogenide glasses and films at room temperature, it gave a median of about 0.75 of the measured value, and 0.6 to 1.15 for eight in ten. Most bulk selenides read about 0.7, as did Ge₂Sb₂Te₅, the best-measured film, while one laboratory's films and two Te-rich glasses mostly read high. It followed the changes among bulk Ge–Ga–Se glasses, but among like tellurides it did worse than assuming none. Other temperatures are unchecked, and many such glasses soften or crystallise below 600 K.", "at_300_k_w_per_m_k": 0.119, "along_x_y_and_z_at_300_k_w_per_m_k": [0.131, 0.107, 0.118], "by_temperature_w_per_m_k": {"100 K": 0.11, "150 K": 0.115, "200 K": 0.117, "250 K": 0.118, "300 K": 0.119, "400 K": 0.12, "500 K": 0.12, "600 K": 0.12}}, "dielectric_response": {"method": "Perturbation theory in r²SCAN+rVV10 by our DFT code, on one shifted k-point, with the ions' part from the harmonic modes at Γ. One soft mode can dominate that part in a cell.", "known_error": "These weren't checked against measurements, and defect levels in a quenched cell's gap can inflate them. In 99 chalcogenide cells the electronic constant was a median 6% above that of a method in VASP, and the static one 9%.", "electronic_dielectric_constant": 8.54, "static_dielectric_constant": 14.5, "mean_born_charges_e": {"Ge": 2.5, "Se": -1.21, "Te": 0.34}}, "run_times": ["r²SCAN+rVV10 relaxation, perturbation theory with a field and Allen–Feldman sums in our DFT code (100 atoms): 2,617 s on 16 vCPUs (AMD EPYC)."]}